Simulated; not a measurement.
{"formula": "CuAlGe", "space_group": "F-43m", "property": "band gap", "method": {"name": "HSE06, without phonons or spin–orbit coupling", "program": "dft", "known_error": "In our tests HSE06 closed several narrow gaps, of up to 0.3 eV, and an optical one of 0.75 eV. A zero can also be false where the real crystal has a lower symmetry."}, "values": {"band_gap_eV": 0.0}, "structure": {"cell": {"a": 5.745}, "sites": [["Cu", "4a", 0, 0, 0], ["Al", "4c", 0.25, 0.25, 0.25], ["Ge", "4d", 0.75, 0.75, 0.75]], "relaxed_in": "r²SCAN", "starting_structure": "a calculated one from the Alexandria database"}, "ground_state": {"method": "r²SCAN", "program": "dft", "energy_above_hull_meV_per_atom": 89, "band_gap_eV": 0.0, "magnetic_order": "none"}, "run_times": {"this_property": ["HSE06 single point with band energies (3 atoms, 7×7×7 k-mesh, bands at 2 k-points): 10 s on 16 vCPUs (AMD EPYC)."]}}